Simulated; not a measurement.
{"formula": "BaAg2OsBr8", "space_group": "P-1", "property": "band gap", "method": {"name": "HSE06, without phonons or spin–orbit coupling", "program": "dft", "known_error": "In our one test on a magnet of a 4d or 5d metal HSE06's gap was about 2 eV wider than the measured one, and in 44 magnetic insulators of 3d metals it missed by 0.7 eV on average."}, "notes": ["Whether the gap is direct is judged in the zone of the magnetic cell, which is twice as large as the crystal's primitive cell and folds its bands.", "Spin–orbit coupling, which is left out, may change this gap.", "The remaining notes are on the crystal's structure and ground state.", "The magnetic orders were compared without spin–orbit coupling, which is strong on Os, and can change which is lowest.", "r²SCAN+rVV10 can choose the wrong magnetic order, or give one to a crystal that really has none."], "values": {"band_gap_eV": 1.33, "gap_type": "indirect", "least_direct_gap_eV": 1.38, "band_gap_with_spin_orbit_eV": null}, "structure": {"cell": {"a": 6.193, "b": 6.652, "c": 8.912, "alpha": 90.05, "beta": 90.6, "gamma": 110.29}, "sites": [["Ag", "2i", 0.0123, 0.5108, 0.2307], ["Ba", "1a", 0, 0, 0], ["Os", "1b", 0, 0, 0.5], ["Br", "2i", 0.2277, 0.7642, 0.4978], ["Br", "2i", 0.2576, 0.2341, 0.3061], ["Br", "2i", 0.2612, 0.2319, 0.6979], ["Br", "2i", 0.3052, 0.6939, 0.994]], "relaxed_in": "r²SCAN+rVV10", "starting_structure": "a calculated one from the Alexandria database"}, "ground_state": {"method": "r²SCAN+rVV10", "program": "dft", "energy_above_hull_meV_per_atom": 50, "band_gap_eV": 0.36, "band_gap_with_spin_orbit_eV": 0.34, "magnetic_order": "antiferromagnetic"}, "notes_on_the_results": {"notes": ["HSE06 with spin–orbit coupling isn't set up here for magnets. The change that the coupling makes in r²SCAN+rVV10 would leave a gap of 1.31 eV, but what it does to this partly filled shell there needn't hold in HSE06."]}, "run_times": {"this_property": ["HSE06 single point with band energies (24 atoms, 12 k-points, bands at 8 k-points, spin-polarised): 1.9 min on 32 vCPUs (Intel Xeon)."]}}